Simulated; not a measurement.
{"formula": "Zr2Pd9Te", "space_group": "P4/mmm", "property": "relaxed structure and formation energy", "method": {"name": "r²SCAN", "program": "dft", "known_error": "On alloys and other crystals with few anions or none in our tests, it missed measured formation enthalpies by 0.05 eV per atom and volumes by 1.5% on average. Its competing phases and elements may have used any of our builds. Put on one zero, their energies agreed within 0.13 meV per atom in nine of ten, but about one magnetic run in fifty ended in another state."}, "notes": ["A learned potential took the relaxation's first steps, and DFT finished it. No distortion of lower symmetry was looked for, except any that an order of spins or orbitals brings, so the crystal may be unstable against one.", "The values with spin–orbit coupling rest on a further run, with no atom moved. All the others leave it out.", "The hull is built from a list of measured and predicted phases of these elements, in the same method. Most of those were relaxed by a learned potential and then loosely by DFT, which in a few left the potential's cell as it was.", "In our tests the cohesive energies of 22 transition metals missed by 0.4 eV per atom on average, and a compound carries its elements' errors in proportion.", "The states at the Fermi level are averaged over about 0.1 eV.", "A label such as Pd1 counts that element's sites, in the structure's order.", "Our list of phases has no other structure of this formula, so none was compared."], "values": {"formation_energy_eV_per_atom": -0.639, "energy_above_hull_meV_per_atom": 29, "cohesive_energy_eV_per_atom": 4.85, "band_gap_eV": 0.0, "states_at_fermi_level_per_eV_per_atom": 0.47, "unenhanced_sommerfeld_coefficient_mJ_per_K2_per_mol_of_atoms": 1.12, "density_g_per_cm3": 10.75, "volume_Å3_per_atom": 16.33, "magnetic_order": "none", "formation_energy_with_spin_orbit_eV_per_atom": -0.634, "band_gap_with_spin_orbit_eV": 0.0, "states_at_fermi_level_with_spin_orbit_per_eV_per_atom": 0.48, "dimensions_of_bonding": 3, "is_polar": false, "nearest_neighbours_Å": {"Zr–Pd": 2.77, "Pd–Pd": 2.8, "Pd–Te": 2.83}, "neighbours": {"Zr": "12 Pd (4 at 2.77, 4 at 2.83 and 4 at 2.84 Å) [cuboctahedron]", "Pd1": "4 Te at 2.83 Å and 8 Pd at 2.95 Å", "Pd2": "8 Pd (4 at 2.81 and 4 at 2.83 Å) and 4 Zr at 2.84 Å [cuboctahedron]", "Pd3": "8 Pd (4 at 2.80 and 4 at 2.81 Å) and 4 Zr at 2.83 Å [cuboctahedron]", "Pd4": "2 Zr at 2.77 Å, 8 Pd (2 at 2.80, 4 at 2.83 and 2 at 2.95 Å) and 2 Te at 2.95 Å", "Te": "12 Pd (4 at 2.83 and 8 at 2.95 Å) [TePd₁₂ cuboctahedron]"}, "lowest_mixture_of_other_formulas": [{"formula": "ZrPd3", "space_group": "P6_3/mmc", "share_of_atoms": 0.417, "formation_energy_eV_per_atom": -0.847, "structure_is_from": "the Materials Project"}, {"formula": "ZrPd5", "space_group": "Cmmm", "share_of_atoms": 0.375, "formation_energy_eV_per_atom": -0.617, "structure_is_by_analogy": true}, {"formula": "Pd3Te2", "space_group": "R32", "share_of_atoms": 0.208, "formation_energy_eV_per_atom": -0.398, "structure_is_from": "OQMD"}], "energy_above_that_mixture_meV_per_atom": 29}, "structure": {"cell": {"a": 4.008, "c": 12.198}, "sites": [["Zr", "2g", 0, 0, 0.3346], ["Pd", "1c", 0.5, 0.5, 0], ["Pd", "2e", 0, 0.5, 0.5], ["Pd", "2h", 0.5, 0.5, 0.3384], ["Pd", "4i", 0, 0.5, 0.1779], ["Te", "1a", 0, 0, 0]], "relaxed_in": "r²SCAN", "before_relaxation": {"source": "a calculated one from the Alexandria database", "space_group": "P4/mmm", "cell": {"a": 4.042, "c": 12.274}, "sites": [["Zr", "2g", 0, 0, 0.3348], ["Pd", "1c", 0.5, 0.5, 0], ["Pd", "2e", 0, 0.5, 0.5], ["Pd", "2h", 0.5, 0.5, 0.3372], ["Pd", "4i", 0, 0.5, 0.1759], ["Te", "1a", 0, 0, 0]]}}, "notes_on_the_results": {"notes": ["Through its 4 Te, Pd1 shares edges with 12 Pd, and corners with 20 Pd (Pd–Te–Pd 119 to 180°). Through its 2 Te, Pd4 shares edges with 3 Pd, and corners with 16 Pd (Pd–Te–Pd 57 to 180°). That count leaves out Zr.", "The formation energy is relative to ω-Zr (lower in r²SCAN than its usual form), fcc Pd (ferromagnetic in r²SCAN, unlike the real metal; the moments lower that metal by about 10 meV per Pd atom) and trigonal Te.", "No lower state came from starting with parallel or opposed spins."]}, "run_times": {"relaxation_and_ground_state": ["The learned potential PET-MAD, first guess at the structure, which DFT may not use (12 atoms): 15 s on 4 vCPUs (AMD EPYC).", "r²SCAN single point, 6 runs (12 atoms): from 12 s (144 k-points, light settings) to 30 s (144 k-points, spin-polarised, light settings) on 4 vCPUs (Intel Xeon), summing to 2.2 min.", "r²SCAN single point, 3 runs (24 atoms, 72 k-points, spin-polarised, light settings): 16 to 31 s each on 16 vCPUs, summing to 72 s.", "r²SCAN relaxation (12 atoms, 243 k-points, 6 steps): 22 s on 16 vCPUs (Intel Xeon).", "r²SCAN single point with band energies (12 atoms, 256 k-points, bands at 115 k-points): 8 s on 16 vCPUs (AMD EPYC).", "r²SCAN single point with density of states (12 atoms, 147 k-points, 1,176-point k-mesh for the density of states): 20 s on 16 vCPUs (Intel Xeon).", "r²SCAN+SOC single point with density of states (12 atoms, 147 k-points, 1,176-point k-mesh for the density of states): 41 s on 16 vCPUs (Intel Xeon).", "Together these used 53 vCPU-minutes."]}}